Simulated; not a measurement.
{"formula": "Sc3Zr4TaN8", "space_group": "R-3m", "property": "electric field gradients and quadrupole couplings", "method": {"name": "r²SCAN", "program": "dft", "known_error": "In our tests on 74 crystals, 83 quadrupole couplings of various elements lay typically 10% from the measured ones, and within 25% four times in five, though small ones can be far off."}, "notes": ["The gradients are for atoms at rest. Vzz is the tensor's principal value of largest size. A coupling is the size of eQVzz/h, for the isotope's tabulated quadrupole moment Q (Stone, IAEA, INDC(NDS)-0833, 2021). A site's number counts its element's sites in the structure's order.", "Spin–orbit coupling is left out, which can move the gradients at and beside Ta. In our tests it moved some heavy elements' by next to nothing, and Bi's in Bi₂Se₃ by over half."], "caution": "Some of these results are doubtful; see the notes after them.", "values": {"sites": {"Sc": {"Vzz_1e21_V_per_m2": 0.25, "asymmetry": 0.7, "Vzz_axis": "along c", "isotope": "45Sc", "quadrupole_coupling_size_MHz": 1.33, "highest_NQR_line_MHz": 0.271}, "Zr1": {"Vzz_1e21_V_per_m2": -0.8, "asymmetry": 0.0, "isotope": "91Zr", "quadrupole_coupling_size_MHz": 3.39, "highest_NQR_line_MHz": 1.02}, "Zr2": {"Vzz_1e21_V_per_m2": -1.45, "asymmetry": 0.07, "isotope": "91Zr", "quadrupole_coupling_size_MHz": 6.18, "highest_NQR_line_MHz": 1.85}, "Ta": {"Vzz_1e21_V_per_m2": 2.72, "asymmetry": 0.0, "isotope": "181Ta", "quadrupole_coupling_size_MHz": 209, "highest_NQR_line_MHz": 44.7}, "N1": {"Vzz_1e21_V_per_m2": 0.04}, "N2": {"Vzz_1e21_V_per_m2": 0.63, "asymmetry": 0.03, "isotope": "14N", "quadrupole_coupling_size_MHz": 0.31, "highest_NQR_line_MHz": 0.235}}}, "structure": {"cell": {"a": 6.392, "c": 15.66}, "sites": [["Sc", "9d", 0.5, 0, 0.5], ["Zr", "3a", 0, 0, 0], ["Zr", "9e", 0.5, 0, 0], ["Ta", "3b", 0, 0, 0.5], ["N", "6c", 0, 0, 0.2495], ["N", "18h", 0.1647, 0.8353, 0.5804]], "relaxed_in": "r²SCAN", "starting_structure": "a calculated one from the Alexandria database"}, "ground_state": {"method": "r²SCAN", "program": "dft", "energy_above_hull_meV_per_atom": 52, "magnetic_order": "none"}, "notes_on_the_results": {"notes": ["At Sc, a coarser mesh of k-points changes the gradient by 5%.", "At Zr1, Zr2, Ta, N1 and N2, a coarser mesh of k-points may change the gradient by up to a quarter, or by 0.04 × 10²¹ V/m² where it is small.", "At N1 the asymmetry comes out as 0.00, and 14N's coupling and highest NQR line as 0.019 and 0.014 MHz. Only Vzz is given as a value, and it shows only that the gradient is near zero, since in a metal so small a one may be mostly the k-mesh's noise."]}, "run_times": {"this_property": ["r²SCAN single point with electric field gradients, 2 runs (16 atoms): 7 s (8×8×8 k-mesh) and 9 s (1,024 k-points) on 16 vCPUs."]}}